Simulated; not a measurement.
{"formula": "HfO2", "space_group": "P2_1/c", "property": "a dopant's or impurity's charge states, levels and formation energy", "of": {"defect": "H on O's site", "site": ["O", "4e", 0.4299, 0.1661, 0.6561]}, "series": ["Guests on O's site in HfO2 (P2_1/c)", "H on O's site in different crystals"], "results": {"r²SCAN": {"method": {"name": "r²SCAN supercell at one k-point, searched from several starting structures in PBEsol, corrected for its size, and set against HSE06's band edges, with the energies of the states that are stable or nearly so from a larger supercell of 144 atoms", "program": "VASP 6.6.1 for the supercells and the alignment of the band edges, and our DFT code for the host's permittivities, gap in HSE06 and competing phases, with our own scripts for the search, the relaxations and the size correction", "known_error": "As it's run here, 16 levels of single donors were 0.12 eV from measured ones on average, or 39% of their mean depth. It gave no value for 4 more, which may be the harder ones. The tests of the method as it's run here weren't blind: the calculation, and our rules for which values count, were refined after results on those cases had been seen, though nothing was fitted to them. With earlier builds and no larger supercell, a blind test missed our pass mark on 20 donors, whose depths were 0.15 eV from measured ones on average (75% of the mean depth). Formation energies were checked only for 8 interstitial 3d metals in Si, and were 0.43 eV (16%) from measured ones on average, and mostly too low.", "formation_energies": "They are VASP's, all lowered by 0.20 eV, which is our DFT code's difference from it on single points at a charge of +1, each with its own elements. That is because VASP's PAW files here are lighter."}, "values": {"host_band_gap_in_HSE06_eV": 5.68, "stable_charges": [1, 0, -1], "transition_levels": [{"charges": "+1/0", "rests_on": "the carrier's orbital in the distorted cell without it, which avoids self-interaction", "above_valence_band_eV": 5.02, "below_conduction_band_eV": 0.66, "kind": "electron localised at the defect"}, {"charges": "0/-1", "above_valence_band_eV": null, "below_conduction_band_eV": null}], "formation_energy_with_fermi_level_at_valence_band_top_eV": {"+1": -3.65, "0": 1.37, "-1": 6.79}, "formation_energy_with_fermi_level_in_mid_gap_eV": -0.81, "growth_for_these_energies": {"favours_the_defect": "most", "chemical_potentials_from_elements_at_0_K_eV": {"H": -0.71, "O": -5.59}, "in_equilibrium_with": ["H₂ gas at 1000 K and 1 bar", "solid Hf₂H₃ (structure by analogy)"]}, "unpaired_electrons": {"+1": 0, "0": 1, "-1": 0}, "capture_of_a_carrier": {"charge_before": 0, "captures": "hole", "zero_phonon_line_eV": 5.02, "relaxation_energy_eV": 0.89, "mean_phonon_energy_meV": 64, "huang_rhys_factor": 13.9, "classical_barrier_to_nonradiative_capture_eV": 4.82, "emission_peak_if_radiative_eV": 4.14, "emission_width_at_300_K_eV": 0.61}}, "bader_charges": {"method": "Bader's partition of r²SCAN's density in our DFT code, on VASP's structures and spins, in units of e. They are usually much smaller than formal charges.", "by_the_cell's_charge": {"+1": {"guest": -0.64, "atom_that_it_replaces": -1.34, "nearest_neighbours": [{"element": "Hf", "count": 3, "mean_charge": 2.69, "in_the_perfect_crystal": 2.73}, {"element": "O", "count": 2, "mean_charge": -1.37, "in_the_perfect_crystal": -1.36}]}, "−1": {"guest": -0.72, "atom_that_it_replaces": -1.34, "nearest_neighbours": [{"element": "Hf", "count": 3, "mean_charge": 2.47, "in_the_perfect_crystal": 2.73}]}}}, "second_code": {"method": "Our DFT code repeated the stable states in r²SCAN as single points on VASP's structures and spins, with its own PAW files and its own energies of the elements. It then searched each for a lower electronic state, with the spin free and the atoms held. The structures, the band edges, any change in a larger supercell and any hydrogen-like estimate are taken from the first calculation, so those aren't checked. For a localised carrier only the closed shell at its structure was repeated, since its energy is taken from that.", "levels_above_valence_band": {"(+1/0)": {"VASP_eV": 5.02, "dft_eV": 5.0, "difference_as_percent_of_the_gap": -0.3}}, "formation_energy_from_the_elements_in_mid_gap": {"VASP_eV": 4.27, "dft_eV": 4.07, "difference_as_percent": -4.8}, "search_by_charge": {"+1": "It found no state more than 0.05 eV lower.", "−1": "It found no state more than 0.05 eV lower."}}}, "HSE06": {"method": {"name": "HSE06 supercell at one k-point, with the atoms relaxed from where r²SCAN left them after a search in PBEsol, and corrected for its size, with r²SCAN's changes of energy in a larger supercell of 144 atoms", "program": "Our DFT code, after the semilocal runs in VASP 6.6.1, with our own scripts for the search, the relaxations and the size correction", "known_error": "As it's run here, 19 levels of single donors were 0.10 eV from measured ones on average, or 32% of their mean depth. It gave no value for 1 more, which may be the harder ones. The tests of the method as it's run here weren't blind: the calculation, and our rules for which values count, were refined after results on those cases had been seen, though nothing was fitted to them. With an earlier build of VASP, no larger supercell and the atoms held, a blind test missed our pass mark on 20 donors, whose depths were 0.13 eV from measured ones on average (59% of the mean depth)."}, "values": {"host_band_gap_eV": 5.72, "stable_charges": [1, 0, -1], "transition_levels": [{"charges": "+1/0", "above_valence_band_eV": 5.28, "below_conduction_band_eV": 0.44}, {"charges": "0/-1", "above_valence_band_eV": 5.43, "below_conduction_band_eV": 0.29}], "capture_of_a_carrier": {"charge_before": 0, "captures": "hole", "zero_phonon_line_eV": 5.28, "relaxation_energy_eV": 1.02, "mean_phonon_energy_meV": 66, "huang_rhys_factor": 15.6, "classical_barrier_to_nonradiative_capture_eV": 4.44, "emission_peak_if_radiative_eV": 4.26, "emission_width_at_300_K_eV": 0.66}}}, "DD-RSH-CAM": {"method": {"name": "DD-RSH-CAM supercell at one k-point, with the atoms relaxed from where r²SCAN left them after a search in PBEsol, and corrected for its size, with r²SCAN's changes of energy in a larger supercell of 144 atoms", "program": "Our DFT code, after the semilocal runs in VASP 6.6.1, with our own scripts for the search, the relaxations and the size correction", "known_error": "As it's run here, 20 levels of single donors were 0.15 eV from measured ones on average, or 50% of their mean depth, and mostly too deep. The tests of the method as it's run here weren't blind: the calculation, and our rules for which values count, were refined after results on those cases had been seen, though nothing was fitted to them. With an earlier build of VASP, no larger supercell and the atoms held, a blind test missed our pass mark on 17 donors, whose depths were 0.19 eV from measured ones on average (79% of the mean depth)."}, "values": {"host_band_gap_eV": 6.84, "stable_charges": [1, 0, -1], "transition_levels": [{"charges": "+1/0", "above_valence_band_eV": 6.05, "below_conduction_band_eV": 0.79}, {"charges": "0/-1", "above_valence_band_eV": 6.18, "below_conduction_band_eV": 0.66}], "capture_of_a_carrier": {"charge_before": 0, "captures": "hole", "zero_phonon_line_eV": 6.05, "relaxation_energy_eV": 1.04, "mean_phonon_energy_meV": 66, "huang_rhys_factor": 15.8, "classical_barrier_to_nonradiative_capture_eV": 6.03, "emission_peak_if_radiative_eV": 5.01, "emission_width_at_300_K_eV": 0.67}}}}, "agreement": "The functionals r²SCAN, HSE06 and DD-RSH-CAM agree that this defect can turn positive (a donor level) or negative (an acceptor level), and that it is stable at a charge of +1, 0 and −1. A level counts here however deep it is, and needn't dope the crystal. Of the levels that can be compared, (0/−1) differs most: HSE06 and DD-RSH-CAM put it 95% and 90% of the way up their gaps, and differ by 5% of the gap. Levels that aren't settled in r²SCAN are left out of this comparison, and may differ more. These results aren't independent: the hybrids start from r²SCAN's structures and spins, or from each other's, and try no other charge, and r²SCAN takes HSE06's band edges.", "formation_energy_from_the_elements_in_mid_gap": {"about": "The guest comes from its element at 0 K, and any atom that it replaces returns to its own, so no compound limits their chemical potentials. The Fermi level is in the middle of HSE06's gap, and each method has its own lowest charge there. The elements have r²SCAN's structures and magnetic orders in each method, but for weak moments and moves worth under 0.05 eV, and any change that r²SCAN found in a larger supercell is added in each. Unless it's noted otherwise, the r²SCAN and rev-vdW-DF2 values are VASP's, shifted by our DFT code's difference from it on single points in r²SCAN. The HSE06 value comes from the same code and supercells as its levels, with no dispersion forces. The rev-vdW-DF2 value comes from single points in VASP on r²SCAN's structures and spins, at each charge within 0.5 eV of the lowest in r²SCAN. HSE06's and rev-vdW-DF2's formation energies haven't been checked against measurements. The shift of VASP's values is 0.20 eV downwards.", "r²SCAN": {"program": "VASP, shifted towards our DFT code", "charge": 1, "energy_eV": 4.07}, "HSE06": {"program": "our DFT code", "charge": 1, "energy_eV": 3.8, "by_charge_with_fermi_level_at_valence_band_top_eV": {"+1": 0.94, "0": 6.22, "−1": 11.65}}, "rev-vdW-DF2": {"program": "VASP, shifted towards our DFT code", "charge": 1, "energy_eV": 4.05}, "agreement": {"on_the_sign": "they agree", "spread_eV": 0.27, "spread_as_percent_of_the_mean_size": 7}}, "explaining_quantities": {"about": "These are for the first supercell, and the charges that came out stable, except those whose energy is only an estimate. Each functional relaxes from the last one's structure, and stops once it's predicted to gain under 8 meV more (16 in r²SCAN, after its first step), so distances may be a few hundredths of an Å off its own minimum, or still the last one's. One k-point can split bonds that should be equal, by as much as 6% for a soft centre in a narrow gap, and so a splitting of that size doesn't show a real distortion. A guest's move off its site may be false too. Orbitals are Kohn–Sham ones at the supercell's one k-point, which misses the band edges, and count from that functional's own valence-band top with no correction for the cell's charge, so they aren't transition levels. The nearest atoms needn't all be bonded.", "host_band_edges_on_r²SCAN's_structure_with_the_mean_potentials_aligned": {"r²SCAN": {"valence_band_top_eV": 0.0, "conduction_band_bottom_eV": 4.55}, "HSE06": {"valence_band_top_eV": -0.7, "conduction_band_bottom_eV": 4.98}}, "host_static_permittivity_in_r²SCAN_principal_values": [14.6, 18.2, 20.1], "r²SCAN": {"moments_and_shares": "within VASP's atomic spheres", "nearest_atoms_of_the_replaced_atom_Å": {"Hf": [2.04, 2.05, 2.13], "O": [2.53]}, "by_charge": {"+1": {"no_atom_moved_in_this_functional": true, "nearest_atoms_Å": {"Hf": [2.11, 2.18, 2.2], "O": [2.44, 2.48]}, "guest_off_its_site_Å": 0.06, "largest_move_of_a_host_atom_Å": 0.14, "the_cell's_moment_μB": 0, "highest_filled_orbital": {"eV": -0.12, "percent_on_the_guest": 0}, "lowest_empty_orbital": {"eV": 4.76, "percent_on_the_guest": 0}}, "0": {"nearest_atoms_Å": {"Hf": [2.07, 2.11, 2.18], "O": [2.47, 2.5]}, "guest_off_its_site_Å": 0.09, "largest_move_of_a_host_atom_Å": 0.15, "percent_of_the_trapped_carrier_on_the_guest": 0}, "-1": {"nearest_atoms_Å": {"Hf": [2.03, 2.11, 2.15], "O": [2.48, 2.52]}, "guest_off_its_site_Å": 0.41, "largest_move_of_a_host_atom_Å": 0.2, "the_cell's_moment_μB": 0, "highest_filled_orbital": {"eV": 4.0, "percent_on_the_guest": 1}, "lowest_empty_orbital": {"eV": 4.8, "percent_on_the_guest": 0}}}}, "HSE06": {"moments_and_shares": "Hirshfeld's and Voronoi's, in our DFT code", "nearest_atoms_of_the_replaced_atom_Å": {"Hf": [2.04, 2.05, 2.13], "O": [2.53]}, "by_charge": {"+1": {"nearest_atoms_Å": {"Hf": [2.09, 2.18, 2.19], "O": [2.45, 2.47]}, "guest_off_its_site_Å": 0.06, "largest_move_of_a_host_atom_Å": 0.13, "the_cell's_moment_μB": 0, "highest_filled_orbital": {"eV": -0.11, "percent_on_the_guest": 1}, "lowest_empty_orbital": {"eV": 5.91, "percent_on_the_guest": 6}}, "0": {"nearest_atoms_Å": {"Hf": [2.09, 2.09, 2.17], "O": [2.42, 2.52]}, "guest_off_its_site_Å": 0.13, "largest_move_of_a_host_atom_Å": 0.16, "the_cell's_moment_μB": 1, "moment_on_the_guest_μB": 0.03, "highest_filled_orbital": {"eV": 4.56, "percent_on_the_guest": 11}, "lowest_empty_orbital": {"eV": 5.88, "percent_on_the_guest": 7}}, "-1": {"nearest_atoms_Å": {"Hf": [2.02, 2.14, 2.16], "O": [2.47, 2.5]}, "guest_off_its_site_Å": 0.48, "largest_move_of_a_host_atom_Å": 0.2, "the_cell's_moment_μB": 0, "highest_filled_orbital": {"eV": 4.52, "percent_on_the_guest": 12}, "lowest_empty_orbital": {"eV": 5.96, "percent_on_the_guest": 2}}}}, "DD-RSH-CAM": {"moments_and_shares": "Hirshfeld's and Voronoi's, in our DFT code", "nearest_atoms_of_the_replaced_atom_Å": {"Hf": [2.04, 2.05, 2.13], "O": [2.52, 2.56]}, "by_charge": {"+1": {"nearest_atoms_Å": {"Hf": [2.1, 2.19, 2.21], "O": [2.44, 2.47]}, "guest_off_its_site_Å": 0.06, "largest_move_of_a_host_atom_Å": 0.14, "the_cell's_moment_μB": 0, "highest_filled_orbital": {"eV": -0.11, "percent_on_the_guest": 5}, "lowest_empty_orbital": {"eV": 7.03, "percent_on_the_guest": 6}}, "0": {"nearest_atoms_Å": {"Hf": [2.08, 2.12, 2.18], "O": [2.45, 2.5]}, "guest_off_its_site_Å": 0.13, "largest_move_of_a_host_atom_Å": 0.16, "the_cell's_moment_μB": 1, "moment_on_the_guest_μB": 0.03, "highest_filled_orbital": {"eV": 5.0, "percent_on_the_guest": 12}, "lowest_empty_orbital": {"eV": 6.97, "percent_on_the_guest": 8}}, "-1": {"nearest_atoms_Å": {"Hf": [2.01, 2.17, 2.19], "O": [2.44, 2.53]}, "guest_off_its_site_Å": 0.55, "largest_move_of_a_host_atom_Å": 0.19, "the_cell's_moment_μB": 0, "highest_filled_orbital": {"eV": 4.9, "percent_on_the_guest": 13}, "lowest_empty_orbital": {"eV": 7.06, "percent_on_the_guest": 2}}}}}, "structure": {"host": {"relaxed_in": "r²SCAN", "relaxed_by": "our DFT code", "cell": {"a": 5.113, "b": 5.182, "c": 5.295, "beta": 99.47}, "sites": [["Hf", "4e", 0.2237, 0.0419, 0.2917], ["O", "4e", 0.052, 0.7423, 0.5215], ["O", "4e", 0.4299, 0.1661, 0.6561]], "starting_structure": "a measured one from the Crystallography Open Database"}, "defect_in_r²SCAN": {"supercell_vectors_Å": [[5.978, -5.182, -5.23], [5.978, 5.182, -5.23], [3.385, 0.0, 10.441]], "the_16_nearest_atoms_from_the_guest_by_charge_Å": {"+1": [["Hf", 1.76, -1.13, 0.31], ["Hf", -1.29, 1.59, 0.77], ["Hf", -0.81, -0.69, -1.92], ["O", -2.23, 0.48, -0.86], ["O", 0.92, -1.7, -1.55], ["O", -0.46, 0.8, 2.55], ["O", 0.36, 0.85, -2.55], ["O", 0.5, 2.54, 0.96], ["O", 0.48, -2.53, 1.02], ["O", 2.31, 0.37, 1.69], ["O", 2.74, 0.46, -0.9], ["O", -1.85, -2.18, -0.67], ["O", -2.82, 0.4, 1.72], ["O", -1.89, 3.01, -0.67], ["Hf", -3.45, -1.09, 0.31], ["Hf", 2.09, 1.94, -2.31]], "0": [["Hf", -1.27, 1.43, 0.8], ["Hf", 1.73, -1.16, 0.33], ["Hf", -0.81, -0.71, -1.89], ["O", 0.9, -1.73, -1.51], ["O", -2.3, 0.42, -0.89], ["O", 0.37, 0.81, -2.55], ["O", 0.53, 2.51, 1.02], ["O", -0.47, 0.79, 2.63], ["O", 0.48, -2.58, 1.04], ["O", 2.31, 0.33, 1.71], ["O", 2.74, 0.42, -0.88], ["O", -1.84, -2.24, -0.66], ["O", -2.93, 0.38, 1.8], ["O", -1.91, 2.95, -0.65], ["Hf", -3.39, -1.1, 0.35], ["Hf", 2.09, 1.91, -2.29]], "-1": [["Hf", -1.4, 1.12, 0.96], ["Hf", 1.52, -1.37, 0.5], ["Hf", -0.98, -0.94, -1.67], ["O", 0.73, -1.96, -1.33], ["O", 0.24, 0.55, -2.45], ["O", 0.37, 2.29, 1.2], ["O", -2.52, 0.2, -0.75], ["O", 2.6, 0.18, -0.73], ["O", 2.15, 0.11, 1.88], ["O", -0.62, 0.59, 2.82], ["O", 0.33, -2.88, 1.21], ["O", -2.02, -2.55, -0.52], ["Hf", 1.93, 1.66, -2.14], ["O", -2.05, 2.69, -0.49], ["O", 0.76, 3.17, -1.41], ["Hf", 1.09, 1.67, 3.08]]}}}, "notes": {"on all the methods": ["Charges from +1 to −1 were calculated, in a supercell of 72 atoms whose images lie 9.5 Å apart. There, at one mean-value k-point, away from Γ, VASP relaxed 58 defect structures with PBEsol, and then, with r²SCAN, the best at each charge that the defect held. A relaxation stops, often at its first step in the second functional, once it is predicted to gain under 4 meV more in the first or 8 meV in the second (16 after its first step), and that gain is counted. One that runs out of steps may have up to 50 meV left. The size correction (after Kumagai and Oba) uses a static permittivity of 15 to 20 by axis. Of the structures in PBEsol, 12 began from random distortions on the reported site, at charges of +1, 0 and −1. Where PBEsol left other forms near the best there, the lowest few were relaxed in r²SCAN too. Last, two in PBEsol began from the best structure of a nearby charge. That stage found no clearly lower state that is counted. Each of two sites of O had its own search through the charges. The numbers here are for the site O2, on which the defect costs least in r²SCAN, to within 0.05 eV, at a charge of 0.", "The levels on the other site are only for information, and are from r²SCAN's energies in the first supercell, counted from HSE06's valence-band top. On O1 it costs 0.44 eV more in mid-gap, and has (+1/0) at 4.84 eV; (0/−1) at 4.86 eV; (−1/−2) at 5.31 eV; (−2/−3) at 5.65 eV.", "Only the nearest neighbours are listed, so longer bonds may be left out.", "An element's sites are numbered in the order in which the structure lists them.", "Every value leaves out spin–orbit coupling, which in r²SCAN hardly changes the host's gap.", "The host was relaxed with its symmetry kept. On a coarser k-mesh that both codes took, VASP's gap with the supercell's PAW files differs from our DFT code's in HSE06 by −0.087 eV (−1.5%), and in DD-RSH-CAM by −0.165 eV (−2.4%). The conduction-band bottom is set by our DFT code's gap, so depths below it from VASP's cells would change by as much against VASP's own.", "DD-RSH-CAM's share of exact exchange comes from the electronic permittivity in r²SCAN, and wasn't made self-consistent. Fitted to the screening in the random-phase approximation on r²SCAN's bands, its inverse range is 1.51 Å⁻¹.", "The search can still miss a lower structure. In 91 settled defects of a random sample, twelve further random starting structures at each charge that they held lowered the least energy at some Fermi level by over 0.1 eV in 11, in r²SCAN's first supercell. The median of those falls was 0.4 eV (17% of the gap), and the largest 1.9 eV. Counting unstable charges too, 27 of 424 states fell by over 0.1 eV. This record's values include no such further random structures.", "To scale any error here, 0.1 eV is 1.8% of this crystal's gap in HSE06. The tests and other runs of ours that the methods' notes cite mostly used earlier builds of the programs."], "on r²SCAN": ["Aligned by the mean electrostatic potential, HSE06's valence-band top lies 0.70 eV below r²SCAN's, and its conduction-band bottom 0.43 eV above r²SCAN's, whose gap is 4.55 eV with the supercell's settings. Unless it is said below, a deep level stays put while those edges move, so its depth changes by that edge's shift.", "With r²SCAN, VASP also relaxed the states that are stable or nearly so in a larger supercell, of 144 atoms whose images lie 12.4 Å apart, and corrected them likewise. That changed their energies by +0.01 eV at +1, +0.02 eV at 0, +0.02 eV at 0 with the electron trapped and +0.05 eV at −1. The results include those changes, while the structures and the relaxation that follows a capture are the first cell's. Any other charge takes the change of the nearest one that was repeated without a trapped carrier. Counting from the valence-band top, the first cell alone gave (+1/0) at 5.01 eV; (0/−1) unsettled at 5.39 eV.", "At the level (+1/0) the electron is localised on a single Hf (one with 1 H and 6 O neighbours). Its energy is taken from the orbital that it fills, in the distorted cell with that orbital empty, since r²SCAN would spread it out, and moves with the conduction-band bottom from r²SCAN to HSE06. The level (0/−1) isn't settled, since if the localised electron comes out too deep, it comes out too near the conduction band. The crossing (+1/−1) doesn't depend on that, and lies 5.22 eV above the valence-band top.", "At a charge of +1, it has 3 Hf at 2.11 to 2.20 Å and 2 O at 2.44 to 2.48 Å, where O had 3 Hf at 2.04 to 2.14 Å and 2 O at 2.53 to 2.57 Å. At a charge of −1, it has 3 Hf at 2.03 to 2.15 Å, where O had 3 Hf at 2.04 to 2.14 Å, and lies 0.4 Å off the site. At a charge of 0 the defect has the localised electron. 50% of its orbital is on one Hf, with 12% on another Hf nearby. The first Hf's 6 bonds to O, of 2.03 to 2.19 Å, change by between −0.01 and +0.11 Å, and its bond to H, of 2.18 Å, shortens by 0.11 Å.", "At a charge of 0 the defect can capture a hole from the valence-band top, which frees 5.02 eV. The atoms then move, by 2.2 amu^½ Å in mass-weighted distance, and give 0.89 eV to phonons, so the emission peaks at 4.14 eV. Of that relaxation, 0.34 eV is the correction for the cell's size, mostly for the ions' polarisation beyond it. The motion and its forces are only those within the cell. By the forces that set off that motion, the phonons' mean energy is 64 meV, and so the Huang–Rhys factor is 14. That makes the band 0.56 eV wide at half its height in the cold, and 0.61 eV at 300 K. The two states' parabolas cross 4.8 eV up, which is the classical barrier to capture without light. Any error in HSE06's gap passes into these energies. Stiff modes rule the phonons' mean energy, so the Huang–Rhys factor is a lower bound. The hole is taken from its band's edge, though by this method it first traps itself in this crystal, by 0.40 eV, which would lower the zero-phonon line by as much. In our tests of an earlier version of this method in GaN, emission peaks were 0.15 to 0.9 eV too low, or 4 to 26% of its gap.", "These numbers aren't settled, and are only for information. Counted from the valence-band top, the runs put the level (0/−1) at 5.42 eV.", "H₂ and O₂ are taken as no richer than at 1000 K and 1 bar, and all else is at 0 K. With the Fermi level less than 3.65 eV above the valence-band top its energy is below zero, so it would form until it had pushed the Fermi level back.", "The charge 0 is stable by only 0.20 eV, which is within this method's error, so it may not be stable at all. HSE06 often makes so wide a gap too narrow, by a few tenths of an eV or, in the widest, by over 2 eV, so levels may lie further from one edge or both than is given, and one just inside the true gap may be missed. The edges' error also passes into the formation energies of charged states, and of those with a shallow or localised carrier.", "The chemical potentials rest on energies at 0 K in r²SCAN, by our DFT code, of the elements, the host and any competing phases, each relaxed within its symmetry and searched for lower magnetic states in small cells. Those phases were picked from lists of known and predicted crystals by earlier calculations and learned potentials' estimates, so one may have been missed. Unmeasured cells that seem to be only the host with a little of the guest weren't counted.", "The potentials depend on a compound of which our lists have no measured structure. If it isn't really so stable, the defect would usually cost less.", "Between the charges +1 and −1 this H's Bader charge changes by only 0.08 e, so the carriers that make that difference probably lie mostly on the host's atoms."], "on HSE06": ["Our DFT code then relaxed the perfect cell and four of the defect's structures in HSE06, on the same lattice. The perfect cell's atoms hardly moved. The valence-band top and the gap of 5.72 eV are HSE06's by our DFT code for the crystal's own cell, whose atoms were relaxed likewise, but on a k-mesh and with its symmetry kept. That widened the gap by 0.04 eV.", "At each structure's end our DFT code searched for a lower electronic state, with the net spin free. The atoms were held in that search, so it can miss a state that is lower only once they have moved. For the states that count it found none more than 0.03 eV lower.", "With r²SCAN, VASP also relaxed the states that are stable or nearly so in a larger supercell, of 144 atoms whose images lie 12.4 Å apart, and corrected them likewise. That changed their energies by +0.01 eV at +1, +0.02 eV at 0 and +0.05 eV at −1. HSE06 wasn't run in that cell, and its energies at those charges are given the same changes. Any other charge takes the change of the nearest one that was repeated without a trapped carrier. Where its own electron is spread and not trapped, that state takes the change of the one without it.", "As the Fermi level rises through the gap, the defect's charge goes from +1 to 0, then −1. (+1/0) lies 5.28 eV above the valence-band top and 0.44 eV below the conduction-band bottom. (0/−1) lies 5.43 eV above the valence-band top and 0.29 eV below the conduction-band bottom.", "Counting from the valence-band top, the study from r²SCAN's energies, in HSE06's gap of 5.68 eV on r²SCAN's structure, has (+1/0) at 5.02 eV; (0/−1) unsettled at 5.42 eV. That study's energy at a charge of 0 isn't plain r²SCAN's, whose self-interaction tends to spread a carrier. The trapped electron's energy is taken from its orbital, as calculated in the same structure without that carrier.", "At a charge of +1, it has 3 Hf at 2.09 to 2.19 Å and 2 O at 2.45 to 2.47 Å, where O had 3 Hf at 2.04 to 2.14 Å and 2 O at 2.53 to 2.57 Å. At a charge of 0, with one unpaired electron and 40% of the atoms' spin on one Hf, it has 3 Hf at 2.09 to 2.17 Å and 2 O at 2.42 to 2.52 Å, where O had 3 Hf at 2.04 to 2.14 Å and 2 O at 2.53 to 2.57 Å. At a charge of −1, it has 3 Hf at 2.02 to 2.16 Å, where O had 3 Hf at 2.04 to 2.14 Å, and lies 0.5 Å off the site.", "The defect's own relaxation in HSE06 gained 0.01 eV at +1, 0.01 eV at 0 and 0.02 eV at −1. With self-interaction taken out, the study in r²SCAN traps an electron 0.66 eV from the conduction-band bottom, at a charge of 0. Methods can differ by half an eV or more on such a carrier, even on one structure.", "At a charge of 0 the defect can capture a hole from the valence-band top, which frees 5.28 eV. The atoms then move, by 2.5 amu^½ Å in mass-weighted distance, and give 1.02 eV to phonons, so the emission peaks at 4.26 eV. Of that relaxation, 0.34 eV is the correction for the cell's size, mostly for the ions' polarisation beyond it. The motion and its forces are only those within the cell. By the forces that set off that motion, the phonons' mean energy is 66 meV, and so the Huang–Rhys factor is 16. That makes the band 0.61 eV wide at half its height in the cold, and 0.66 eV at 300 K. The two states' parabolas cross 4.4 eV up, which is the classical barrier to capture without light. Any error in HSE06's gap passes into these energies. Stiff modes rule the phonons' mean energy, so the Huang–Rhys factor is a lower bound. This hybrid's light, as it's calculated here, wasn't checked against measurement.", "The charge 0 is stable by only 0.07 eV, which is within this method's error, so it may not be stable at all. HSE06 often makes so wide a gap too narrow, by a few tenths of an eV or, in the widest, by over 2 eV, so levels may lie further from one edge or both than is given, and one just inside the true gap may be missed."], "on DD-RSH-CAM": ["Our DFT code then relaxed the perfect cell and four of the defect's structures in DD-RSH-CAM, on the same lattice. The perfect cell's atoms moved by up to 0.02 Å, which gained 0.04 eV, and the defect's structures were given the same moves beforehand. The valence-band top and the gap of 6.84 eV are DD-RSH-CAM's by our DFT code for the crystal's own cell, whose atoms were relaxed likewise, but on a k-mesh and with its symmetry kept. That widened the gap by 0.09 eV. DD-RSH-CAM's share of exact exchange falls from 100% at short range to 22% at long range, which is the inverse of the crystal's electronic permittivity, and is half way between at 0.3 Å. Where a band edge is made of d levels whose shell isn't full, DD-RSH-CAM's gap can be far too wide: by 1 to 3 eV in the monoxides from MnO to NiO (Liu et al., 2020, J. Phys.: Condens. Matter 32, 015502). In our tests it is 0.7 eV too wide in TiO₂, whose shell is empty, and in LiCoO₂, whose cobalt has no moment, it is 6.5 eV where HSE06 gives 4.2.", "At each structure's end our DFT code searched for a lower electronic state, with the net spin free. The atoms were held in that search, so it can miss a state that is lower only once they have moved. For the states that count it found none more than 0.03 eV lower.", "With r²SCAN, VASP also relaxed the states that are stable or nearly so in a larger supercell, of 144 atoms whose images lie 12.4 Å apart, and corrected them likewise. That changed their energies by +0.01 eV at +1, +0.02 eV at 0 and +0.05 eV at −1. DD-RSH-CAM wasn't run in that cell, and its energies at those charges are given the same changes. Any other charge takes the change of the nearest one that was repeated without a trapped carrier. Where its own electron is spread and not trapped, that state takes the change of the one without it.", "As the Fermi level rises through the gap, the defect's charge goes from +1 to 0, then −1. (+1/0) lies 6.05 eV above the valence-band top and 0.79 eV below the conduction-band bottom. (0/−1) lies 6.18 eV above the valence-band top and 0.66 eV below the conduction-band bottom.", "Counting from the valence-band top, the study from r²SCAN's energies, in HSE06's gap of 5.7 eV, has (+1/0) at 5.02 eV; (0/−1) unsettled at 5.42 eV. That puts (+1/0) 0.66 eV below HSE06's conduction-band bottom. That study's energy at a charge of 0 isn't plain r²SCAN's, whose self-interaction tends to spread a carrier. The trapped electron's energy is taken from its orbital, as calculated in the same structure without that carrier.", "At a charge of +1, it has 3 Hf at 2.10 to 2.21 Å and 2 O at 2.44 to 2.47 Å, where O had 3 Hf at 2.04 to 2.13 Å and 2 O at 2.52 to 2.56 Å. At a charge of 0, with one unpaired electron and 41% of the atoms' spin on one Hf, it has 3 Hf at 2.08 to 2.18 Å and 2 O at 2.45 to 2.50 Å, where O had 3 Hf at 2.04 to 2.13 Å and 2 O at 2.52 to 2.56 Å. At a charge of −1, it has 3 Hf at 2.01 to 2.19 Å and 1 O at 2.44 Å, where O had 3 Hf at 2.04 to 2.13 Å, and lies 0.6 Å off the site.", "The defect's own relaxation in DD-RSH-CAM gained 0.01 eV at +1, 0.01 eV at 0 and 0.04 eV at −1. With self-interaction taken out, the study in r²SCAN traps an electron 0.66 eV from the conduction-band bottom, at a charge of 0. Methods can differ by half an eV or more on such a carrier, even on one structure.", "At a charge of 0 the defect can capture a hole from the valence-band top, which frees 6.05 eV. The atoms then move, by 2.4 amu^½ Å in mass-weighted distance, and give 1.04 eV to phonons, so the emission peaks at 5.01 eV. Of that relaxation, 0.35 eV is the correction for the cell's size, mostly for the ions' polarisation beyond it. The motion and its forces are only those within the cell. By the forces that set off that motion, the phonons' mean energy is 66 meV, and so the Huang–Rhys factor is 16. That makes the band 0.62 eV wide at half its height in the cold, and 0.67 eV at 300 K. The two states' parabolas cross 6.0 eV up, which is the classical barrier to capture without light. Any error in DD-RSH-CAM's gap passes into these energies. Stiff modes rule the phonons' mean energy, so the Huang–Rhys factor is a lower bound. This hybrid's light, as it's calculated here, wasn't checked against measurement.", "The charge 0 is stable by only 0.06 eV, which is within this method's error, so it may not be stable at all."]}, "run_times": ["HSE06 single point, with a search for lower states, in our DFT code, 2 runs (72 atoms): 12 to 23 s each on one H200.", "HSE06 relaxation, with a search for lower states, in our DFT code (72 atoms): 16 s on one H100.", "HSE06 band edges of the host in our DFT code (12 atoms): 18 s on 16 vCPUs (AMD EPYC).", "HSE06 relaxation of the host's own cell in our DFT code (12 atoms): 77 s on 8 vCPUs (AMD EPYC).", "HSE06 band edges of the host in our DFT code (12 atoms): 34 s on 8 vCPUs (AMD EPYC).", "HSE06 relaxation, with a search for lower states, in our DFT code, 4 runs (72 atoms): 724 to 1,254 s each on 8 vCPUs (AMD EPYC).", "DD-RSH-CAM single point, with a search for lower states, in our DFT code (72 atoms): 29 s on one H100.", "DD-RSH-CAM relaxation, with a search for lower states, in our DFT code (72 atoms): 31 s on one H200.", "DD-RSH-CAM band edges of the host in our DFT code (12 atoms): 44 s on 16 vCPUs (AMD EPYC).", "DD-RSH-CAM relaxation of the host's own cell in our DFT code (12 atoms): 110 s on 8 vCPUs (AMD EPYC).", "DD-RSH-CAM band edges of the host in our DFT code (12 atoms): 155 s on 8 vCPUs (Intel Xeon).", "DD-RSH-CAM relaxation, with a search for lower states, in our DFT code, 4 runs (72 atoms): 1,280 to 3,316 s each on 8 vCPUs (AMD EPYC, Intel Xeon).", "DD-RSH-CAM single point, with a search for lower states, in our DFT code (72 atoms): 20 s on one H200.", "HSE06 single point of a reference in our DFT code, 2 runs (2 atoms): 5 to 10 s each on 8 vCPUs (AMD EPYC).", "r²SCAN single point, with a search for lower states, in our DFT code, 4 runs (72 atoms): 40 to 164 s each on 8 vCPUs (AMD EPYC, Intel Xeon).", "r²SCAN single point of a reference in our DFT code, 2 runs (2 atoms): 4 to 9 s each on 8 vCPUs (AMD EPYC)."]}